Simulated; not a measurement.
{"formula": "C10H8N2", "space_group": "P2_1/c", "property": "relaxed structure and formation energy", "method": {"name": "r²SCAN+rVV10", "program": "dft", "known_error": "On molecular and organic crystals with hydrogen in our tests, none with a Hubbard U, it put 14 formation energies 0.1 eV per atom below their measured enthalpies, and made volumes 5% too small, on average. Its competing phases and elements may have used any of our builds. Put on one zero, their energies agreed within 0.13 meV per atom in nine of ten, but about one magnetic run in fifty ended in another state."}, "notes": ["The hull is built from a list of measured and predicted phases of these elements, in the same method. Most of those were relaxed by a learned potential and then loosely by DFT, which in a few left the potential's cell as it was.", "The formation energy leaves out zero-point energy, which matters with so much hydrogen.", "The cohesive energy is relative to free atoms, and not to free molecules.", "An organic compound can lie far above the hull and still keep, since its bonds change only over high barriers.", "The groups are judged by their atoms' distances, and leave out bonds to metals.", "A label such as C1 counts that element's sites, in the structure's order.", "The formation energy is relative to graphite, H₂ molecules and N₂ molecules.", "Our list of phases has no other structure of this formula, so none was compared.", "In a crystal of molecules, the gap in r²SCAN+rVV10 was typically 35 to 45% narrower than by G₀W₀ in our tests."], "structure": {"cell": {"a": 3.834, "b": 9.19, "c": 11.444, "beta": 92.13}, "sites": [["C", "4e", 0.0138, 0.1488, 0.4646], ["C", "4e", 0.03, 0.1964, 0.9257], ["C", "4e", 0.1314, 0.6098, 0.9306], ["C", "4e", 0.1441, 0.0356, 0.3965], ["C", "4e", 0.4167, 0.104, 0.2043], ["H", "4e", 0.0864, 0.6836, 0.6623], ["H", "4e", 0.1061, 0.6259, 0.5146], ["H", "4e", 0.2411, 0.6933, 0.8761], ["H", "4e", 0.2998, 0.1586, 0.9224], ["N", "4e", 0.2928, 0.0701, 0.2923]], "relaxed_in": "r²SCAN+rVV10", "before_relaxation": {"source": "a measured one from the Crystallography Open Database", "space_group": "P2_1/c", "cell": {"a": 3.975, "b": 9.263, "c": 11.591, "beta": 91.69}, "sites": [["C", "4e", 0.0215, 0.1482, 0.4663], ["C", "4e", 0.0458, 0.1965, 0.9295], ["C", "4e", 0.1291, 0.6091, 0.9315], ["C", "4e", 0.1487, 0.0357, 0.3994], ["C", "4e", 0.4334, 0.1027, 0.2104], ["H", "4e", 0.06, 0.681, 0.6512], ["H", "4e", 0.084, 0.637, 0.5193], ["H", "4e", 0.229, 0.6806, 0.8826], ["H", "4e", 0.276, 0.163, 0.93], ["N", "4e", 0.3045, 0.0703, 0.2956]]}}, "values": {"formation_energy_eV_per_atom": 0.145, "energy_above_hull_meV_per_atom": 323, "cohesive_energy_eV_per_atom": 5.12, "band_gap_eV": 3.29, "gap_is_direct": true, "least_direct_gap_eV": 3.29, "density_g_per_cm3": 1.29, "volume_Å3_per_atom": 10.07, "magnetic_order": "none", "covalent_groups_of_non_metals_per_formula_unit": {"C10H8N2": 1}, "dimensions_of_bonding": 0, "is_polar": false, "nearest_neighbours_Å": {"C–H": 1.08, "C–N": 1.17, "C–C": 1.39}, "neighbours": {"C1": "3 C (1 at 1.39, 1 at 1.40 and 1 at 1.49 Å)", "C2": "3 H at 1.09 Å and 1 C at 1.49 Å", "C3": "1 H at 1.08 Å and 2 C at 1.39 Å (C–C–C 121°)", "C4": "1 N at 1.38 Å and 2 C at 1.39 and 1.40 Å", "C5": "1 N at 1.17 Å", "H1, H2, H3 and H4": "1 C at 1.08 to 1.09 Å", "N": "2 C at 1.17 and 1.38 Å (178° apart)"}, "lowest_mixture_of_other_formulas": [{"formula": "C", "share_of_atoms": 0.475}, {"formula": "NH3", "space_group": "P2_13", "share_of_atoms": 0.4, "formation_energy_eV_per_atom": -0.365, "structure_is_from": "the Materials Project"}, {"formula": "CH4", "space_group": "I-43m", "share_of_atoms": 0.125, "formation_energy_eV_per_atom": -0.258, "structure_is_from": "the Materials Project"}], "energy_above_that_mixture_meV_per_atom": 323}, "measured": ["Measured at 100 K: a = 3.975 Å, b = 9.263 Å, c = 11.591 Å and β = 91.69° (Zeller and Hunter, Acta Crystallographica E, 2003; COD 2202646). The relaxed volume is 5.5% smaller. In the measured cell, the relaxed fractional coordinates put every atom but H within 0.10 Å of its measured place, and every H within 0.17 Å. A measured place of H is often rough, above all where it was found with X-rays, which hardly see H and put it too near the atom that it is bonded to.", "Measured: volume 10.67 Å³/atom (100 K, diffraction)."], "notes_on_the_results": {"notes": ["DFT reaches this structure both by itself and after a learned potential has taken the relaxation's first steps. No distortion of lower symmetry was looked for, except any that an order of spins or orbitals brings, so the crystal may be unstable against one.", "Its volume ends 6% smaller than in the measured structure from which it began. The calculation leaves out thermal and zero-point expansion.", "The strongest bonds, judged by their lengths, form separate C₁₀H₈N₂ groups, and the shortest contact between those is H–H at 2.38 Å. Between atoms other than H it is C–N at 3.41 Å.", "No moments survive from a start with parallel spins.", "The band gap is direct, at Γ."]}, "run_times": {"relaxation_and_ground_state": ["The learned potential PET-MAD, first guess at the structure, which DFT may not use (40 atoms): 25 s on 4 vCPUs (AMD EPYC).", "r²SCAN+rVV10 single point, 2 runs (40 atoms, 24 k-points, spin-polarised): 9 to 17 s each on 16 vCPUs (Intel Xeon).", "r²SCAN+rVV10 relaxation, 5 runs (40 atoms): from 13 s (24 k-points, 2 steps) to 41 s (24 k-points, 19 steps) on 16 vCPUs (Intel Xeon), summing to 96 s.", "r²SCAN+rVV10 single point with band energies, 2 runs (40 atoms, 24 k-points): 11 s (bands at 5 k-points) and 12 s (bands at 68 k-points) on 16 vCPUs (Intel Xeon).", "Together these used 40 vCPU-minutes."]}}